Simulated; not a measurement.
{"series": "on α-cristobalite SiO₂(101) with 4.9 single silanols per nm²: first a precursor of Zr binds at O–H and loses NMe₂ as HNMe₂; then H₂O replaces the grafted group's NMe₂ with OH, releasing HNMe₂; and in this step H₂O replaces the grafted group's NMe₂ with OH, releasing HNMe₂", "what_changes": "the rest of the precursor", "about": "These values are gathered from the members' own records, and the series may have further members that aren't given here. A pair of members is compared in the methods that have both. The methods disagree on it if two put it in opposite orders, each by more than any stated margin, and it's otherwise too close to tell if one is within that margin. Signs are counted likewise. A percentage is null where the mean size is within the margin. Agreement between methods doesn't show that they're right.", "quantities": [{"quantity": "the barrier from the lowest earlier minimum on the surface to the saddle, in eV", "methods_and_checks": [{"for": ["Zr(NMe₂)₄"], "about": "Plane-wave PAW DFT on slabs in VASP 6.6.1, with no zero-point terms. A learned potential proposed the structures, r²SCAN+rVV10 converged them, and any other method is a single point on those. This sort of step missed our check against measurements. Against 4 measured apparent activation energies, of silanes with silica's OH and of water with Al–CH₃, with zero-point terms added, r²SCAN+rVV10 was off by 0.27 eV on average (31% of their mean size), and too low in 2. On the same structures the error was 0.26 eV (30%) in HSE06-D3(BJ), 0.28 eV (33%) in rev-vdW-DF2, 0.48 eV (56%) in RPBE. Of 5 differences over 0.3 eV between those cases, r²SCAN+rVV10 had the right sign in 3, and was off by 0.45 eV (55%) on average. One reference was measured in supercritical CO₂, and one is our slope through two measured rates. No barrier of a metal precursor, or on a nitride, was checked. As a rough test of energies, one molecule's ligand exchanges in r²SCAN+rVV10 released this share of a whole cycle's measured heat, which includes the film's condensation: 72% for Al₂O₃. These checks, and any counts of repeated searches, are from calculations in our DFT code, another code. On our DFT code's structures for 81 cases, VASP's barriers and energies differed from that code's by a mean 0.016 eV in r²SCAN+rVV10 (1.4% of their mean size), by 0.009 eV or less in HSE06-D3(BJ) and RPBE (under 1%), and by 0.031 eV in rev-vdW-DF2 (3%). In the 38 quickest of 64 cases that were repeated whole, r²SCAN+rVV10's values differed by a median 0.013 eV (1%). But three of those searches ended with another path or site, and had values up to fourfold, or 1.5 eV, apart. RPBE has no dispersion term, so can put a state that dispersion binds, as it does a large adsorbed molecule, far too high. The methods' agreement is therefore also counted without it."}, {"for": ["ZrCp(NMe₂)₃"], "about": "Plane-wave PAW DFT on slabs in VASP 6.6.1, with no zero-point terms. A learned potential proposed the structures, r²SCAN+rVV10 converged them, and any other method is a single point on those. This sort of step missed our check against measurements. Against 4 measured apparent activation energies, of silanes with silica's OH and of water with Al–CH₃, with zero-point terms added, r²SCAN+rVV10 was off by 0.27 eV on average (31% of their mean size), and too low in 2. On the same structures the error was 0.26 eV (30%) in HSE06-D3(BJ), 0.28 eV (33%) in rev-vdW-DF2, 0.48 eV (56%) in RPBE. Of 5 differences over 0.3 eV between those cases, r²SCAN+rVV10 had the right sign in 3, and was off by 0.45 eV (55%) on average. One reference was measured in supercritical CO₂, and one is our slope through two measured rates. No barrier of a metal precursor, or on a nitride, was checked. As a rough test of energies, one molecule's ligand exchanges in r²SCAN+rVV10 released this share of a whole cycle's measured heat, which includes the film's condensation: 72% for Al₂O₃. These checks, and any counts of repeated searches, are from calculations in our DFT code, another code. On our DFT code's structures for 81 cases, VASP's barriers and energies differed from that code's by a mean 0.016 eV in r²SCAN+rVV10 (1.4% of their mean size), by 0.009 eV or less in HSE06-D3(BJ) and RPBE (under 1%), and by 0.031 eV in rev-vdW-DF2 (3%). In the 38 quickest of 64 cases that were repeated whole, r²SCAN+rVV10's values differed by a median 0.013 eV (1%). But three of those searches ended with another path or site, and had values up to fourfold, or 1.5 eV, apart. RPBE has no dispersion term, so can put a state that dispersion binds, as it does a large adsorbed molecule, far too high. The methods' agreement is therefore also counted without it. A value “on a cluster” is a hybrid's on the slab, corrected to the named method on a cluster that is cut from it, and so isn't independent of that hybrid's."}], "members": [{"member": "Zr(NMe₂)₄", "note": "Its own record lists a doubt.", "r²SCAN+rVV10": 0.4, "HSE06-D3(BJ)": 0.41, "rev-vdW-DF2": 0.42, "RPBE": 0.4}, {"member": "ZrCp(NMe₂)₃", "r²SCAN+rVV10": 0.39, "HSE06-D3(BJ)": 0.41, "rev-vdW-DF2": 0.38, "RPBE": 0.51, "ωB97M-V on a cluster": 0.41}], "agreement": {"margin": 0.03, "all methods but RPBE and ωB97M-V on a cluster": {"on_each_member's_sign": {"agree": 2, "disagree": 0}, "on_each_pair's_order": {"agree": 0, "disagree": 0, "too_close_to_tell": 1}}, "all methods": {"on_each_member's_sign": {"agree": 2, "disagree": 0}, "on_each_pair's_order": {"agree": 0, "disagree": 1}}, "HSE06-D3(BJ) against r²SCAN+rVV10": {"on_each_member's_sign": {"agree": 2, "disagree": 0}, "on_each_pair's_order": {"agree": 0, "disagree": 0, "too_close_to_tell": 1}, "mean_difference": 0.015, "mean_absolute_difference_as_percent_of_the_mean_size": 3.8, "mean_absolute_difference_in_changes_between_members_as_percent_of_their_mean_size": null}, "rev-vdW-DF2 against r²SCAN+rVV10": {"on_each_member's_sign": {"agree": 2, "disagree": 0}, "on_each_pair's_order": {"agree": 0, "disagree": 0, "too_close_to_tell": 1}, "mean_difference": 0.005, "mean_absolute_difference_as_percent_of_the_mean_size": 3.8, "mean_absolute_difference_in_changes_between_members_as_percent_of_their_mean_size": null}, "RPBE against r²SCAN+rVV10": {"on_each_member's_sign": {"agree": 2, "disagree": 0}, "on_each_pair's_order": {"agree": 0, "disagree": 0, "too_close_to_tell": 1}, "mean_difference": 0.06, "mean_absolute_difference_as_percent_of_the_mean_size": 15.2, "mean_absolute_difference_in_changes_between_members_as_percent_of_their_mean_size": null}}}, {"quantity": "the largest rise on the whole way from the reactants to the products, any desorption included, in eV", "methods_and_checks": [{"for": ["Zr(NMe₂)₄"], "about": "Plane-wave PAW DFT on slabs in VASP 6.6.1, with no zero-point terms. A learned potential proposed the structures, r²SCAN+rVV10 converged them, and any other method is a single point on those. This sort of step missed our check against measurements. Against 4 measured apparent activation energies, of silanes with silica's OH and of water with Al–CH₃, with zero-point terms added, r²SCAN+rVV10 was off by 0.27 eV on average (31% of their mean size), and too low in 2. On the same structures the error was 0.26 eV (30%) in HSE06-D3(BJ), 0.28 eV (33%) in rev-vdW-DF2, 0.48 eV (56%) in RPBE. Of 5 differences over 0.3 eV between those cases, r²SCAN+rVV10 had the right sign in 3, and was off by 0.45 eV (55%) on average. One reference was measured in supercritical CO₂, and one is our slope through two measured rates. No barrier of a metal precursor, or on a nitride, was checked. As a rough test of energies, one molecule's ligand exchanges in r²SCAN+rVV10 released this share of a whole cycle's measured heat, which includes the film's condensation: 72% for Al₂O₃. These checks, and any counts of repeated searches, are from calculations in our DFT code, another code. On our DFT code's structures for 81 cases, VASP's barriers and energies differed from that code's by a mean 0.016 eV in r²SCAN+rVV10 (1.4% of their mean size), by 0.009 eV or less in HSE06-D3(BJ) and RPBE (under 1%), and by 0.031 eV in rev-vdW-DF2 (3%). In the 38 quickest of 64 cases that were repeated whole, r²SCAN+rVV10's values differed by a median 0.013 eV (1%). But three of those searches ended with another path or site, and had values up to fourfold, or 1.5 eV, apart. RPBE has no dispersion term, so can put a state that dispersion binds, as it does a large adsorbed molecule, far too high. The methods' agreement is therefore also counted without it."}, {"for": ["ZrCp(NMe₂)₃"], "about": "Plane-wave PAW DFT on slabs in VASP 6.6.1, with no zero-point terms. A learned potential proposed the structures, r²SCAN+rVV10 converged them, and any other method is a single point on those. This sort of step missed our check against measurements. Against 4 measured apparent activation energies, of silanes with silica's OH and of water with Al–CH₃, with zero-point terms added, r²SCAN+rVV10 was off by 0.27 eV on average (31% of their mean size), and too low in 2. On the same structures the error was 0.26 eV (30%) in HSE06-D3(BJ), 0.28 eV (33%) in rev-vdW-DF2, 0.48 eV (56%) in RPBE. Of 5 differences over 0.3 eV between those cases, r²SCAN+rVV10 had the right sign in 3, and was off by 0.45 eV (55%) on average. One reference was measured in supercritical CO₂, and one is our slope through two measured rates. No barrier of a metal precursor, or on a nitride, was checked. As a rough test of energies, one molecule's ligand exchanges in r²SCAN+rVV10 released this share of a whole cycle's measured heat, which includes the film's condensation: 72% for Al₂O₃. These checks, and any counts of repeated searches, are from calculations in our DFT code, another code. On our DFT code's structures for 81 cases, VASP's barriers and energies differed from that code's by a mean 0.016 eV in r²SCAN+rVV10 (1.4% of their mean size), by 0.009 eV or less in HSE06-D3(BJ) and RPBE (under 1%), and by 0.031 eV in rev-vdW-DF2 (3%). In the 38 quickest of 64 cases that were repeated whole, r²SCAN+rVV10's values differed by a median 0.013 eV (1%). But three of those searches ended with another path or site, and had values up to fourfold, or 1.5 eV, apart. RPBE has no dispersion term, so can put a state that dispersion binds, as it does a large adsorbed molecule, far too high. The methods' agreement is therefore also counted without it. A value “on a cluster” is a hybrid's on the slab, corrected to the named method on a cluster that is cut from it, and so isn't independent of that hybrid's."}], "members": [{"member": "Zr(NMe₂)₄", "note": "Its own record lists a doubt.", "r²SCAN+rVV10": 0.96, "HSE06-D3(BJ)": 0.85, "rev-vdW-DF2": 0.87, "RPBE": 0.4}, {"member": "ZrCp(NMe₂)₃", "r²SCAN+rVV10": 0.86, "HSE06-D3(BJ)": 0.74, "rev-vdW-DF2": 0.72, "RPBE": 0.51, "ωB97M-V on a cluster": 0.86}], "agreement": {"margin": 0.03, "all methods but RPBE and ωB97M-V on a cluster": {"on_each_member's_sign": {"agree": 2, "disagree": 0}, "on_each_pair's_order": {"agree": 1, "disagree": 0}}, "all methods": {"on_each_member's_sign": {"agree": 2, "disagree": 0}, "on_each_pair's_order": {"agree": 0, "disagree": 1}}, "HSE06-D3(BJ) against r²SCAN+rVV10": {"on_each_member's_sign": {"agree": 2, "disagree": 0}, "on_each_pair's_order": {"agree": 1, "disagree": 0}, "mean_difference": -0.115, "mean_absolute_difference_as_percent_of_the_mean_size": 12.6, "mean_absolute_difference_in_changes_between_members_as_percent_of_their_mean_size": 10.0}, "rev-vdW-DF2 against r²SCAN+rVV10": {"on_each_member's_sign": {"agree": 2, "disagree": 0}, "on_each_pair's_order": {"agree": 1, "disagree": 0}, "mean_difference": -0.115, "mean_absolute_difference_as_percent_of_the_mean_size": 12.6, "mean_absolute_difference_in_changes_between_members_as_percent_of_their_mean_size": 50.0}, "RPBE against r²SCAN+rVV10": {"on_each_member's_sign": {"agree": 2, "disagree": 0}, "on_each_pair's_order": {"agree": 0, "disagree": 1}, "mean_difference": -0.455, "mean_absolute_difference_as_percent_of_the_mean_size": 50.0, "mean_absolute_difference_in_changes_between_members_as_percent_of_their_mean_size": 210.0}}}, {"quantity": "the saddle's energy from the gas, in eV", "methods_and_checks": [{"for": ["Zr(NMe₂)₄"], "about": "Plane-wave PAW DFT on slabs in VASP 6.6.1, with no zero-point terms. A learned potential proposed the structures, r²SCAN+rVV10 converged them, and any other method is a single point on those. This sort of step missed our check against measurements. Against 4 measured apparent activation energies, of silanes with silica's OH and of water with Al–CH₃, with zero-point terms added, r²SCAN+rVV10 was off by 0.27 eV on average (31% of their mean size), and too low in 2. On the same structures the error was 0.26 eV (30%) in HSE06-D3(BJ), 0.28 eV (33%) in rev-vdW-DF2, 0.48 eV (56%) in RPBE. Of 5 differences over 0.3 eV between those cases, r²SCAN+rVV10 had the right sign in 3, and was off by 0.45 eV (55%) on average. One reference was measured in supercritical CO₂, and one is our slope through two measured rates. No barrier of a metal precursor, or on a nitride, was checked. As a rough test of energies, one molecule's ligand exchanges in r²SCAN+rVV10 released this share of a whole cycle's measured heat, which includes the film's condensation: 72% for Al₂O₃. These checks, and any counts of repeated searches, are from calculations in our DFT code, another code. On our DFT code's structures for 81 cases, VASP's barriers and energies differed from that code's by a mean 0.016 eV in r²SCAN+rVV10 (1.4% of their mean size), by 0.009 eV or less in HSE06-D3(BJ) and RPBE (under 1%), and by 0.031 eV in rev-vdW-DF2 (3%). In the 38 quickest of 64 cases that were repeated whole, r²SCAN+rVV10's values differed by a median 0.013 eV (1%). But three of those searches ended with another path or site, and had values up to fourfold, or 1.5 eV, apart. RPBE has no dispersion term, so can put a state that dispersion binds, as it does a large adsorbed molecule, far too high. The methods' agreement is therefore also counted without it."}, {"for": ["ZrCp(NMe₂)₃"], "about": "Plane-wave PAW DFT on slabs in VASP 6.6.1, with no zero-point terms. A learned potential proposed the structures, r²SCAN+rVV10 converged them, and any other method is a single point on those. This sort of step missed our check against measurements. Against 4 measured apparent activation energies, of silanes with silica's OH and of water with Al–CH₃, with zero-point terms added, r²SCAN+rVV10 was off by 0.27 eV on average (31% of their mean size), and too low in 2. On the same structures the error was 0.26 eV (30%) in HSE06-D3(BJ), 0.28 eV (33%) in rev-vdW-DF2, 0.48 eV (56%) in RPBE. Of 5 differences over 0.3 eV between those cases, r²SCAN+rVV10 had the right sign in 3, and was off by 0.45 eV (55%) on average. One reference was measured in supercritical CO₂, and one is our slope through two measured rates. No barrier of a metal precursor, or on a nitride, was checked. As a rough test of energies, one molecule's ligand exchanges in r²SCAN+rVV10 released this share of a whole cycle's measured heat, which includes the film's condensation: 72% for Al₂O₃. These checks, and any counts of repeated searches, are from calculations in our DFT code, another code. On our DFT code's structures for 81 cases, VASP's barriers and energies differed from that code's by a mean 0.016 eV in r²SCAN+rVV10 (1.4% of their mean size), by 0.009 eV or less in HSE06-D3(BJ) and RPBE (under 1%), and by 0.031 eV in rev-vdW-DF2 (3%). In the 38 quickest of 64 cases that were repeated whole, r²SCAN+rVV10's values differed by a median 0.013 eV (1%). But three of those searches ended with another path or site, and had values up to fourfold, or 1.5 eV, apart. RPBE has no dispersion term, so can put a state that dispersion binds, as it does a large adsorbed molecule, far too high. The methods' agreement is therefore also counted without it. A value “on a cluster” is a hybrid's on the slab, corrected to the named method on a cluster that is cut from it, and so isn't independent of that hybrid's."}], "members": [{"member": "Zr(NMe₂)₄", "note": "Its own record lists a doubt.", "r²SCAN+rVV10": -0.45, "HSE06-D3(BJ)": -0.29, "rev-vdW-DF2": -0.36, "RPBE": 0.15}, {"member": "ZrCp(NMe₂)₃", "r²SCAN+rVV10": -0.39, "HSE06-D3(BJ)": -0.31, "rev-vdW-DF2": -0.32, "RPBE": 0.27, "ωB97M-V on a cluster": -0.3}], "agreement": {"margin": 0.03, "all methods but RPBE and ωB97M-V on a cluster": {"on_each_member's_sign": {"agree": 2, "disagree": 0}, "on_each_pair's_order": {"agree": 0, "disagree": 0, "too_close_to_tell": 1}}, "all methods": {"on_each_member's_sign": {"agree": 0, "disagree": 2}, "on_each_pair's_order": {"agree": 0, "disagree": 0, "too_close_to_tell": 1}}, "HSE06-D3(BJ) against r²SCAN+rVV10": {"on_each_member's_sign": {"agree": 2, "disagree": 0}, "on_each_pair's_order": {"agree": 0, "disagree": 0, "too_close_to_tell": 1}, "mean_difference": 0.12, "mean_absolute_difference_as_percent_of_the_mean_size": 28.6, "mean_absolute_difference_in_changes_between_members_as_percent_of_their_mean_size": 133.3}, "rev-vdW-DF2 against r²SCAN+rVV10": {"on_each_member's_sign": {"agree": 2, "disagree": 0}, "on_each_pair's_order": {"agree": 1, "disagree": 0}, "mean_difference": 0.08, "mean_absolute_difference_as_percent_of_the_mean_size": 19.0, "mean_absolute_difference_in_changes_between_members_as_percent_of_their_mean_size": 33.3}, "RPBE against r²SCAN+rVV10": {"on_each_member's_sign": {"agree": 0, "disagree": 2}, "on_each_pair's_order": {"agree": 1, "disagree": 0}, "mean_difference": 0.63, "mean_absolute_difference_as_percent_of_the_mean_size": 150.0, "mean_absolute_difference_in_changes_between_members_as_percent_of_their_mean_size": 100.0}}}, {"quantity": "the adsorption energy, in eV", "methods_and_checks": [{"for": ["Zr(NMe₂)₄"], "about": "Plane-wave PAW DFT on slabs in VASP 6.6.1, with no zero-point terms. A learned potential proposed the structures, r²SCAN+rVV10 converged them, and any other method is a single point on those. This sort of step missed our check against measurements. Against 4 measured apparent activation energies, of silanes with silica's OH and of water with Al–CH₃, with zero-point terms added, r²SCAN+rVV10 was off by 0.27 eV on average (31% of their mean size), and too low in 2. On the same structures the error was 0.26 eV (30%) in HSE06-D3(BJ), 0.28 eV (33%) in rev-vdW-DF2, 0.48 eV (56%) in RPBE. Of 5 differences over 0.3 eV between those cases, r²SCAN+rVV10 had the right sign in 3, and was off by 0.45 eV (55%) on average. One reference was measured in supercritical CO₂, and one is our slope through two measured rates. No barrier of a metal precursor, or on a nitride, was checked. As a rough test of energies, one molecule's ligand exchanges in r²SCAN+rVV10 released this share of a whole cycle's measured heat, which includes the film's condensation: 72% for Al₂O₃. These checks, and any counts of repeated searches, are from calculations in our DFT code, another code. On our DFT code's structures for 81 cases, VASP's barriers and energies differed from that code's by a mean 0.016 eV in r²SCAN+rVV10 (1.4% of their mean size), by 0.009 eV or less in HSE06-D3(BJ) and RPBE (under 1%), and by 0.031 eV in rev-vdW-DF2 (3%). In the 38 quickest of 64 cases that were repeated whole, r²SCAN+rVV10's values differed by a median 0.013 eV (1%). But three of those searches ended with another path or site, and had values up to fourfold, or 1.5 eV, apart. RPBE has no dispersion term, so can put a state that dispersion binds, as it does a large adsorbed molecule, far too high. The methods' agreement is therefore also counted without it."}, {"for": ["ZrCp(NMe₂)₃"], "about": "Plane-wave PAW DFT on slabs in VASP 6.6.1, with no zero-point terms. A learned potential proposed the structures, r²SCAN+rVV10 converged them, and any other method is a single point on those. This sort of step missed our check against measurements. Against 4 measured apparent activation energies, of silanes with silica's OH and of water with Al–CH₃, with zero-point terms added, r²SCAN+rVV10 was off by 0.27 eV on average (31% of their mean size), and too low in 2. On the same structures the error was 0.26 eV (30%) in HSE06-D3(BJ), 0.28 eV (33%) in rev-vdW-DF2, 0.48 eV (56%) in RPBE. Of 5 differences over 0.3 eV between those cases, r²SCAN+rVV10 had the right sign in 3, and was off by 0.45 eV (55%) on average. One reference was measured in supercritical CO₂, and one is our slope through two measured rates. No barrier of a metal precursor, or on a nitride, was checked. As a rough test of energies, one molecule's ligand exchanges in r²SCAN+rVV10 released this share of a whole cycle's measured heat, which includes the film's condensation: 72% for Al₂O₃. These checks, and any counts of repeated searches, are from calculations in our DFT code, another code. On our DFT code's structures for 81 cases, VASP's barriers and energies differed from that code's by a mean 0.016 eV in r²SCAN+rVV10 (1.4% of their mean size), by 0.009 eV or less in HSE06-D3(BJ) and RPBE (under 1%), and by 0.031 eV in rev-vdW-DF2 (3%). In the 38 quickest of 64 cases that were repeated whole, r²SCAN+rVV10's values differed by a median 0.013 eV (1%). But three of those searches ended with another path or site, and had values up to fourfold, or 1.5 eV, apart. RPBE has no dispersion term, so can put a state that dispersion binds, as it does a large adsorbed molecule, far too high. The methods' agreement is therefore also counted without it. A value “on a cluster” is a hybrid's on the slab, corrected to the named method on a cluster that is cut from it, and so isn't independent of that hybrid's."}], "members": [{"member": "Zr(NMe₂)₄", "note": "Its own record lists a doubt.", "r²SCAN+rVV10": -0.85, "HSE06-D3(BJ)": -0.7, "rev-vdW-DF2": -0.78, "RPBE": -0.25}, {"member": "ZrCp(NMe₂)₃", "r²SCAN+rVV10": -0.78, "HSE06-D3(BJ)": -0.72, "rev-vdW-DF2": -0.7, "RPBE": -0.24, "ωB97M-V on a cluster": -0.71}], "agreement": {"margin": 0.03, "all methods but RPBE and ωB97M-V on a cluster": {"on_each_member's_sign": {"agree": 2, "disagree": 0}, "on_each_pair's_order": {"agree": 0, "disagree": 0, "too_close_to_tell": 1}}, "all methods": {"on_each_member's_sign": {"agree": 2, "disagree": 0}, "on_each_pair's_order": {"agree": 0, "disagree": 0, "too_close_to_tell": 1}}, "HSE06-D3(BJ) against r²SCAN+rVV10": {"on_each_member's_sign": {"agree": 2, "disagree": 0}, "on_each_pair's_order": {"agree": 0, "disagree": 0, "too_close_to_tell": 1}, "mean_difference": 0.105, "mean_absolute_difference_as_percent_of_the_mean_size": 12.9, "mean_absolute_difference_in_changes_between_members_as_percent_of_their_mean_size": 128.6}, "rev-vdW-DF2 against r²SCAN+rVV10": {"on_each_member's_sign": {"agree": 2, "disagree": 0}, "on_each_pair's_order": {"agree": 1, "disagree": 0}, "mean_difference": 0.075, "mean_absolute_difference_as_percent_of_the_mean_size": 9.2, "mean_absolute_difference_in_changes_between_members_as_percent_of_their_mean_size": 14.3}, "RPBE against r²SCAN+rVV10": {"on_each_member's_sign": {"agree": 2, "disagree": 0}, "on_each_pair's_order": {"agree": 0, "disagree": 0, "too_close_to_tell": 1}, "mean_difference": 0.57, "mean_absolute_difference_as_percent_of_the_mean_size": 69.9, "mean_absolute_difference_in_changes_between_members_as_percent_of_their_mean_size": 85.7}}}, {"quantity": "the reaction energy, in eV", "methods_and_checks": [{"for": ["Zr(NMe₂)₄"], "about": "Plane-wave PAW DFT on slabs in VASP 6.6.1, with no zero-point terms. A learned potential proposed the structures, r²SCAN+rVV10 converged them, and any other method is a single point on those. This sort of step missed our check against measurements. Against 4 measured apparent activation energies, of silanes with silica's OH and of water with Al–CH₃, with zero-point terms added, r²SCAN+rVV10 was off by 0.27 eV on average (31% of their mean size), and too low in 2. On the same structures the error was 0.26 eV (30%) in HSE06-D3(BJ), 0.28 eV (33%) in rev-vdW-DF2, 0.48 eV (56%) in RPBE. Of 5 differences over 0.3 eV between those cases, r²SCAN+rVV10 had the right sign in 3, and was off by 0.45 eV (55%) on average. One reference was measured in supercritical CO₂, and one is our slope through two measured rates. No barrier of a metal precursor, or on a nitride, was checked. As a rough test of energies, one molecule's ligand exchanges in r²SCAN+rVV10 released this share of a whole cycle's measured heat, which includes the film's condensation: 72% for Al₂O₃. These checks, and any counts of repeated searches, are from calculations in our DFT code, another code. On our DFT code's structures for 81 cases, VASP's barriers and energies differed from that code's by a mean 0.016 eV in r²SCAN+rVV10 (1.4% of their mean size), by 0.009 eV or less in HSE06-D3(BJ) and RPBE (under 1%), and by 0.031 eV in rev-vdW-DF2 (3%). In the 38 quickest of 64 cases that were repeated whole, r²SCAN+rVV10's values differed by a median 0.013 eV (1%). But three of those searches ended with another path or site, and had values up to fourfold, or 1.5 eV, apart. RPBE has no dispersion term, so can put a state that dispersion binds, as it does a large adsorbed molecule, far too high. The methods' agreement is therefore also counted without it."}, {"for": ["ZrCp(NMe₂)₃"], "about": "Plane-wave PAW DFT on slabs in VASP 6.6.1, with no zero-point terms. A learned potential proposed the structures, r²SCAN+rVV10 converged them, and any other method is a single point on those. This sort of step missed our check against measurements. Against 4 measured apparent activation energies, of silanes with silica's OH and of water with Al–CH₃, with zero-point terms added, r²SCAN+rVV10 was off by 0.27 eV on average (31% of their mean size), and too low in 2. On the same structures the error was 0.26 eV (30%) in HSE06-D3(BJ), 0.28 eV (33%) in rev-vdW-DF2, 0.48 eV (56%) in RPBE. Of 5 differences over 0.3 eV between those cases, r²SCAN+rVV10 had the right sign in 3, and was off by 0.45 eV (55%) on average. One reference was measured in supercritical CO₂, and one is our slope through two measured rates. No barrier of a metal precursor, or on a nitride, was checked. As a rough test of energies, one molecule's ligand exchanges in r²SCAN+rVV10 released this share of a whole cycle's measured heat, which includes the film's condensation: 72% for Al₂O₃. These checks, and any counts of repeated searches, are from calculations in our DFT code, another code. On our DFT code's structures for 81 cases, VASP's barriers and energies differed from that code's by a mean 0.016 eV in r²SCAN+rVV10 (1.4% of their mean size), by 0.009 eV or less in HSE06-D3(BJ) and RPBE (under 1%), and by 0.031 eV in rev-vdW-DF2 (3%). In the 38 quickest of 64 cases that were repeated whole, r²SCAN+rVV10's values differed by a median 0.013 eV (1%). But three of those searches ended with another path or site, and had values up to fourfold, or 1.5 eV, apart. RPBE has no dispersion term, so can put a state that dispersion binds, as it does a large adsorbed molecule, far too high. The methods' agreement is therefore also counted without it. A value “on a cluster” is a hybrid's on the slab, corrected to the named method on a cluster that is cut from it, and so isn't independent of that hybrid's."}], "members": [{"member": "Zr(NMe₂)₄", "note": "Its own record lists a doubt.", "r²SCAN+rVV10": -0.67, "HSE06-D3(BJ)": -0.65, "rev-vdW-DF2": -0.63, "RPBE": -1.02}, {"member": "ZrCp(NMe₂)₃", "r²SCAN+rVV10": -0.53, "HSE06-D3(BJ)": -0.51, "rev-vdW-DF2": -0.5, "RPBE": -0.9, "ωB97M-V on a cluster": -0.55}], "agreement": {"margin": 0.03, "all methods but RPBE and ωB97M-V on a cluster": {"on_each_member's_sign": {"agree": 2, "disagree": 0}, "on_each_pair's_order": {"agree": 1, "disagree": 0}}, "all methods": {"on_each_member's_sign": {"agree": 2, "disagree": 0}, "on_each_pair's_order": {"agree": 1, "disagree": 0}}, "HSE06-D3(BJ) against r²SCAN+rVV10": {"on_each_member's_sign": {"agree": 2, "disagree": 0}, "on_each_pair's_order": {"agree": 1, "disagree": 0}, "mean_difference": 0.02, "mean_absolute_difference_as_percent_of_the_mean_size": 3.3, "mean_absolute_difference_in_changes_between_members_as_percent_of_their_mean_size": 0.0}, "rev-vdW-DF2 against r²SCAN+rVV10": {"on_each_member's_sign": {"agree": 2, "disagree": 0}, "on_each_pair's_order": {"agree": 1, "disagree": 0}, "mean_difference": 0.035, "mean_absolute_difference_as_percent_of_the_mean_size": 5.8, "mean_absolute_difference_in_changes_between_members_as_percent_of_their_mean_size": 7.1}, "RPBE against r²SCAN+rVV10": {"on_each_member's_sign": {"agree": 2, "disagree": 0}, "on_each_pair's_order": {"agree": 1, "disagree": 0}, "mean_difference": -0.36, "mean_absolute_difference_as_percent_of_the_mean_size": 60.0, "mean_absolute_difference_in_changes_between_members_as_percent_of_their_mean_size": 14.3}}}]}